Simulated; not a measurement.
{"formula": "SrMgZn10", "space_group": "Pmmm", "property": "plasma frequency and Fermi velocity", "method": {"name": "r²SCAN", "program": "The DFT code and BoltzTraP2 26.3.1", "known_error": "In our tests on 28 metals, its plasma frequencies missed the measured ones by 13% in the median and were mostly too high, most of all in the magnets Fe and FeSn, at 1.7 and 2.6 times the measured."}, "notes": ["BoltzTraP2 interpolated the bands from 3120 irreducible k-points. The sums over the Fermi surface are at 300 K, without spin–orbit coupling. The plasma frequency is Drude's, unscreened. All electrons are taken to have one mean free path λ, which isn't calculated. Correlations that make electrons heavier are left out."], "values": {"plasma_frequency_eV": 5.67, "rms_fermi_velocity_1e5_m_per_s": 8.78, "resistivity_times_mean_free_path_1e-16_ohm_m2": 14.4, "lowest_plasma_frequency_eV": 5.1, "highest_plasma_frequency_eV": 6.63, "resistivity_times_mean_free_path_along_best_axis_1e-16_ohm_m2": 11.9, "resistivity_times_mean_free_path_along_worst_axis_1e-16_ohm_m2": 16.8}, "structure": {"cell": {"a": 4.236, "b": 5.217, "c": 9.279}, "sites": [["Sr", "1a", 0, 0, 0], ["Mg", "1g", 0, 0.5, 0.5], ["Zn", "1d", 0.5, 0, 0.5], ["Zn", "1f", 0.5, 0.5, 0], ["Zn", "2q", 0, 0, 0.3485], ["Zn", "2r", 0, 0.5, 0.1932], ["Zn", "4v", 0.5, 0.2479, 0.25]], "relaxed_in": "r²SCAN", "starting_structure": "a calculated one from the Alexandria database"}, "ground_state": {"method": "r²SCAN", "program": "dft", "energy_above_hull_meV_per_atom": 87, "magnetic_order": "none"}, "notes_on_the_results": {"notes": ["The plasma frequency is 6.63 eV along a, 5.14 along c and 5.10 along b, with a root mean square of 5.67. On their own k-mesh, these sums have 0.27 states per eV and atom at the Fermi level.", "The resistivity times λ is 11.9 × 10⁻¹⁶ Ω m² along a, 15.5 along c and 16.8 along b, with a harmonic mean of 14.4."]}, "run_times": {"this_property": ["r²SCAN single point with band energies, 13 runs (12 atoms, 210 k-points): from 12 s (bands at 75 k-points) to 35 s (bands at 320 k-points) on 16 vCPUs, summing to 4.2 min.", "BoltzTraP2, band interpolation and Boltzmann transport, 5 runs (12 atoms): from 11 s (7 bands, 75 irreducible k-points) to 78 s (8 bands, 3,120 irreducible k-points) on 4 vCPUs (AMD EPYC), summing to 2.3 min.", "Together these used 77 vCPU-minutes."]}}